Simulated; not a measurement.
{"formula": "YMgIn2", "space_group": "P4/mmm", "property": "optical response and colour of a metal", "method": {"name": "r²SCAN", "program": "dft", "known_error": "In our tests on 21 metals, its reflectance near 633 nm missed the measured one by 4 percentage points in the median, but by 19 to 28 in copper, TiN and AuAl₂, and in an earlier test by 38 in VN."}, "notes": ["The spectrum is that of independent particles, without local fields or spin–orbit coupling. The free electrons' damping isn't calculated, but taken as 0.1 eV. The transitions between bands are smeared by 0.1 eV, and their lifetimes, which would smooth peaks and dips, are left out.", "A reflectance is a flat surface's at normal incidence, and the colour is that of its mirror reflection in daylight. They and ε are means over polarisations. The film is free-standing and has that mean ε, and the sunlight is AM1.5G. The sphere is far smaller than the wavelength, and a value for a range is a mean over photon energy.", "The lowest plasmon is taken as the first energy at which ε₁ rises through zero with an ε₂ under 2, or under 5 if that zero is sharp. The strongest peak of energy loss can lie far higher. Over 8 eV ε₁ often grazes zero, so the plasmon can be many eV wide, and another zero could have counted. Its energy hasn't been tested against measurement."], "structure": {"cell": {"a": 4.622, "c": 4.486}, "sites": [["Y", "1a", 0, 0, 0], ["Mg", "1c", 0.5, 0.5, 0], ["In", "2e", 0, 0.5, 0.5]], "relaxed_in": "r²SCAN", "starting_structure": "a calculated one from the Alexandria database"}, "values": {"unscreened_plasma_energy_of_free_electrons_eV": 5.12, "polarisation_of_plasmon_and_onset": "none, as they are those of the mean ε", "lowest_plasmon_eV": 12.35, "interband_onset_eV": null, "reflectance_percent": {"450 nm": 64, "550 nm": 68, "633 nm": 66, "650 nm": 65}, "permittivity_at_633_nm": {"ε1": -7.9, "ε2": 36}, "interband_ε2": {"0.5 eV": 22, "0.75 eV": 21, "1 eV": 18, "1.25 eV": 21, "1.5 eV": 34, "2 eV": 34, "3 eV": 9.8, "5 eV": 7.9}, "plasmonic_quality_−ε1/ε2_at_633_nm": 0.22, "colour_CIELAB": {"L*": 86, "a*": -2, "b*": 2, "C*": 3}, "sunlight_absorbed_by_an_opaque_piece_percent": 37, "daylight_through_a_10_nm_film_percent": 15, "width_of_hyperbolic_range_eV": 0.0, "absorption_of_a_small_sphere_in_water_um2_per_um3": {"400 to 700 nm": 14, "700 to 1350 nm": 4.4}, "mean_interband_ε2_from_800_to_2500_nm": 23}, "ground_state": {"method": "r²SCAN", "program": "dft", "energy_above_hull_meV_per_atom": 0, "magnetic_order": "none"}, "notes_on_the_results": {"notes": ["The mean ε₁ first rises through zero at 1.03 eV, but with an ε₂ of 21 that is too damped to count as a plasmon. The lowest zero that is sharp, or has little loss, is the plasmon at 12.35 eV.", "Up to 8 eV, the mean ε₂ of the transitions between bands has a local peak of 38 at 1.8 eV. It is already over 1 at 0.3 eV, the lowest energy that is looked at, so no onset is given. A clear window, in which it stays under 1 just above the plasmon, is looked for only where the plasmon lies under 5 eV.", "At 633 nm, depending on the polarisation, it reflects 68% across c and 63% along c, a contrast of 6 points by the unrounded values.", "The absorption of a small sphere of it in water has no strong, clear peak between 0.5 and 5 eV, but rises to 66 μm² per μm³ by 5 eV. The sphere's plasmon needs ε₁ near −3.5 and a small ε₂.", "From 0.99 eV to 1.19 eV, ε₁ is negative for one polarisation and positive for another, and that is the widest of several such stretches. But to count as hyperbolic it has to be larger in size than ε₂ in both, and no such range is 0.05 eV wide. Within that stretch it comes nearest at 1.06 eV, where ε is 5.0 + 20i across c and −5.4 + 22i along c."]}, "run_times": {"this_property": ["r²SCAN single point with independent-particle optics (4 atoms, 588 k-points, 33 empty bands, k·p interpolation between the k-points): 2.9 min on 4 vCPUs (AMD EPYC)."]}}